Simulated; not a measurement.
{"formula": "Li4Ba2SrP4", "space_group": "Immm", "property": "effective masses", "method": {"name": "r²SCAN without spin–orbit coupling or phonons, as the bare bands' conductivity masses, averaged over each edge's carriers at 300 K", "program": "The DFT code and BoltzTraP2 26.3.1", "known_error": "In our tests against HSE06 with spin–orbit coupling, r²SCAN's mean masses were 8% off for the electrons of 12 semiconductors and 13% off for the holes of nine, which were mostly too light."}, "notes": ["A carrier's mass is the harmonic mean over directions.", "The distance to the next band is the least at one k-point, among the states within 0.1 eV of the edge.", "Coordinates of k are in the reciprocal axes of the conventional cell."], "values": {"electron_mass_mₑ": 0.55, "electron_masses_by_direction_mₑ": {"along b": 0.23, "along a": 1.0, "along c": 40}, "electron_density_of_states_mass_mₑ": 1.6, "effective_density_of_conduction_states_at_300_K_per_cm3": 5.3e+19, "conduction_bottom_at": "near k = (0, 0.5, 0.01)", "distance_to_the_next_conduction_band_eV": 0.48, "hole_mass_mₑ": 0.49, "hole_masses_by_direction_mₑ": {"along b": 0.3, "along a": 0.4, "along c": 4.2}, "hole_density_of_states_mass_mₑ": 0.76, "effective_density_of_valence_states_at_300_K_per_cm3": 1.7e+19, "valence_top_at": "zone-boundary point k = (0, 0, 1)", "distance_to_the_next_valence_band_eV": 0.06}, "structure": {"cell": {"a": 4.605, "b": 6.803, "c": 15.103}, "sites": [["Li", "8l", 0, 0.1956, 0.1741], ["Ba", "4i", 0, 0, 0.3669], ["Sr", "2b", 0, 0.5, 0.5], ["P", "4g", 0, 0.3327, 0], ["P", "4j", 0.5, 0, 0.2075]], "relaxed_in": "r²SCAN", "starting_structure": "a calculated one from the Open Quantum Materials Database"}, "ground_state": {"method": "r²SCAN", "program": "dft", "energy_above_hull_meV_per_atom": 6, "magnetic_order": "none"}, "notes_on_the_results": {"notes": ["The remaining notes are on the crystal's structure and ground state.", "At its size, the gap in r²SCAN is typically 20 to 40% too narrow, by our tests, and can be under half the real one."]}, "run_times": {"this_property": ["r²SCAN single point with band energies, 2 runs (11 atoms, 96 k-points): 8 s (bands at 1 k-point) and 15 s (bands at 48 k-points) on 4 vCPUs (Intel Xeon).", "r²SCAN single point with band energies, 5 runs (11 atoms, 96 k-points): from 9 s (bands at 259 k-points) to 16 s (bands at 320 k-points) on 16 vCPUs (Intel Xeon), summing to 63 s.", "BoltzTraP2, band interpolation and Boltzmann transport (11 atoms, 3 bands, 698 irreducible k-points): 36 s on 4 vCPUs (AMD EPYC).", "Together these used 21 vCPU-minutes."]}}